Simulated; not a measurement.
{"formula": "SrLa2O4", "space_group": "Cmcm", "property": "band gap", "method": {"name": "HSE06, without phonons or spin–orbit coupling, but for the values that name the coupling", "program": "dft"}, "notes": ["Coordinates of k are in the reciprocal axes of the conventional cell."], "caution": "The crystal's structure or ground state is in some doubt; see the notes after the results.", "structure": {"cell": {"a": 3.558, "b": 11.897, "c": 11.508}, "sites": [["Sr", "4c", 0, 0.113, 0.25], ["La", "8f", 0, 0.3682, 0.075], ["O", "4a", 0, 0, 0], ["O", "4c", 0, 0.4705, 0.25], ["O", "8f", 0, 0.2667, 0.6112]], "relaxed_in": "r²SCAN", "starting_structure": "a calculated one from the Materials Project"}, "values": {"band_gap_eV": 4.05, "gap_type": "indirect", "valence_top_at": "Γ", "conduction_bottom_at": "zone-boundary point k = (0, 1, 0)", "least_direct_gap_eV": 4.09, "least_direct_gap_at": "zone-boundary point k = (0, 1, 0)", "band_gap_with_spin_orbit_eV": 4.05}, "ground_state": {"method": "r²SCAN", "program": "dft", "energy_above_hull_meV_per_atom": 78, "band_gap_eV": 3.11, "magnetic_order": "none"}, "notes_on_the_results": {"notes": ["Spin–orbit coupling doesn't change the gap in r²SCAN on this structure, and so is taken not to change HSE06's.", "The remaining notes are on the crystal's structure and ground state.", "Another structure of this formula, one from the Materials Project in space group Pnma, lies 35 meV per atom below the crystal."], "on_the_method": {"known_error": "In our tests on crystals other than halides to which it gave 4 to 6 eV, HSE06 missed 14 measured band gaps by 0.4 eV on average, nearly always too narrow, and 28 edges of absorption by as much, either way."}}, "run_times": {"this_property": ["HSE06 single point with band energies (14 atoms, 24 k-points, bands at 4 k-points): 21 s on 16 vCPUs (AMD EPYC).", "r²SCAN+SOC single point with band energies (14 atoms, 48 k-points, with a search for the band edges over many further k-points): 25 s on 16 vCPUs (AMD EPYC).", "Together these used 12 vCPU-minutes.", "Of these, the runs added for a study of the band edges with spin–orbit coupling (methods run: r²SCAN+SOC) used 6.7 vCPU-minutes.", "A calculation may also rest on runs that weren't added for it."]}}